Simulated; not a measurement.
{"formula": "Rb2PbCdF6", "space_group": "Fm-3m", "property": "relaxed structure and formation energy", "method": {"name": "r²SCAN", "program": "dft", "known_error": "On oxides and halides in our tests, it missed measured formation enthalpies by 0.07 eV per atom and volumes by 1% on average. Its competing phases and elements may have used any of our builds. Put on one zero, their energies agreed within 0.13 meV per atom in nine of ten, but about one magnetic run in fifty ended in another state."}, "notes": ["A learned potential took the relaxation's first steps, and DFT finished it. No distortion of lower symmetry was looked for, except any that an order of spins or orbitals brings, so the crystal may be unstable against one.", "The values with spin–orbit coupling rest on a further run, with no atom moved. All the others leave it out. In our tests on four compounds of Pb, formation energies lay 0.12 eV per atom below measured enthalpies on average without the coupling, and 0.03 below with it.", "The hull is built from a list of measured and predicted phases of these elements, in the same method. Most of those were relaxed by a learned potential and then loosely by DFT, which in a few left the potential's cell as it was.", "Without spin–orbit coupling, which lowers free atoms of Tl, Pb, Bi and Po, the cohesive energy is too high.", "The formation energy is relative to bcc Rb, fcc Pb, hcp Cd and F₂ molecules.", "Our list of phases has no other structure of this formula, so none was compared.", "Without spin–orbit coupling, the gap in r²SCAN of a halide of Tl or Pb is typically about 10% too narrow.", "With spin–orbit coupling a gap in r²SCAN is usually too narrow, so it needn't be nearer the real one than the gap without."], "structure": {"cell": {"a": 9.205}, "sites": [["Rb", "8c", 0.25, 0.25, 0.25], ["Pb", "4a", 0, 0, 0], ["Cd", "4b", 0.5, 0.5, 0.5], ["F", "24e", 0.26, 0, 0]], "relaxed_in": "r²SCAN", "before_relaxation": {"source": "a calculated one from the Alexandria database", "space_group": "Fm-3m", "cell": {"a": 9.35}, "sites": [["Rb", "8c", 0.25, 0.25, 0.25], ["Pb", "4a", 0, 0, 0], ["Cd", "4b", 0.5, 0.5, 0.5], ["F", "24e", 0.259, 0, 0]]}}, "values": {"formation_energy_eV_per_atom": -2.676, "energy_above_hull_meV_per_atom": 33, "cohesive_energy_eV_per_atom": 3.74, "band_gap_eV": 4.06, "gap_is_direct": false, "least_direct_gap_eV": 4.83, "density_g_per_cm3": 5.15, "volume_Å3_per_atom": 19.5, "magnetic_order": "none", "formation_energy_with_spin_orbit_eV_per_atom": -2.639, "band_gap_with_spin_orbit_eV": 3.83, "least_direct_gap_with_spin_orbit_eV": 4.57, "dimensions_of_bonding": 3, "is_polar": false, "nearest_neighbours_Å": {"Cd–F": 2.21, "Pb–F": 2.39, "Rb–F": 3.26}, "neighbours": {"Rb": "12 F at 3.26 Å [RbF₁₂ cuboctahedron]", "Pb": "6 F at 2.39 Å [PbF₆ octahedron]", "Cd": "6 F at 2.21 Å [CdF₆ octahedron]", "F": "1 Cd at 2.21 Å, 1 Pb at 2.39 Å (Cd–F–Pb 180°) and 4 Rb at 3.26 Å"}, "shortest_distances_of_other_pairs_Å": {"Rb–Pb": 3.99, "Rb–Cd": 3.99}, "lowest_mixture_of_other_formulas": [{"formula": "RbCdF3", "space_group": "Pm-3m", "share_of_atoms": 0.5, "formation_energy_eV_per_atom": -2.712, "structure_is_from": "the Materials Project"}, {"formula": "RbPbF3", "space_group": "Pnma", "share_of_atoms": 0.5, "formation_energy_eV_per_atom": -2.706, "structure_is_by_analogy": true}], "energy_above_that_mixture_meV_per_atom": 33}, "notes_on_the_results": {"notes": ["Through its 6 F, Pb shares corners with 6 Cd. Through its 6 F, Cd shares corners with 6 Pb. That count leaves out Rb.", "No moments survive from a start with parallel spins.", "The band gap is indirect, from X to L. The least direct gap lies at a point near k = (0.71, 0.43, 0.33). Here k is in the reciprocal axes of the conventional cell."]}, "run_times": {"relaxation_and_ground_state": ["The learned potential PET-MAD, first guess at the structure, which DFT may not use (10 atoms): 16 s on 4 vCPUs (AMD EPYC).", "r²SCAN single point, 3 runs (10 atoms): from 8 s (3×3×3 k-mesh) to 10 s (6×6×6 k-mesh) on 4 vCPUs (Intel Xeon), summing to 28 s.", "r²SCAN relaxation (10 atoms, 4×4×4 k-mesh, 5 steps): 18 s on 4 vCPUs (Intel Xeon).", "r²SCAN single point with band energies, 3 runs (10 atoms, 4×4×4 k-mesh): from 9 s (bands at 31 k-points) to 15 s (bands at 15 k-points) on 4 vCPUs (Intel Xeon), summing to 39 s.", "r²SCAN+SOC single point with band energies (10 atoms, 3×3×3 k-mesh, bands at 10 k-points): 18 s on 4 vCPUs (Intel Xeon).", "r²SCAN+SOC single point with band energies (10 atoms, 3×3×3 k-mesh, with a search for the band edges over many further k-points): 5 s on 16 vCPUs (Intel Xeon).", "Together these used 9.3 vCPU-minutes."]}}